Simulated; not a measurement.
{"formula": "RbNa2BO3", "space_group": "Pmmn", "property": "point defect", "of": {"defect": "O vacancy", "site": ["O", "4f", 0.5398, 0.25, 0.655]}, "method": {"name": "HSE06 supercell at one k-point, with the atoms held where r²SCAN left them after a search in PBEsol, and corrected for its size", "program": "VASP 6.6.1, with our DFT code for the band gap and the permittivities, and pydefect 0.10.1 for the correction", "known_error": "Seven anion vacancies' levels were 0.5 eV from measured ones on average."}, "notes": ["The remaining notes are on the crystal's structure and ground state.", "The gap in r²SCAN is typically 20 to 30% too narrow, by our tests."], "caution": "Some of these results are doubtful; see the notes after them.", "structure": {"origin_choice": 2, "cell": {"a": 5.668, "b": 6.084, "c": 5.526}, "sites": [["Rb", "2a", 0.25, 0.25, 0.1104], ["Na", "4e", 0.25, 0.5187, 0.6343], ["B", "2b", 0.25, 0.75, 0.2133], ["O", "2b", 0.25, 0.75, 0.9639], ["O", "4f", 0.5398, 0.25, 0.655]], "relaxed_in": "r²SCAN", "starting_structure": "a measured one from the Crystallography Open Database"}, "values": {"host_band_gap_eV": 4.85, "stable_charges": [2, 1, 0], "further_charges_may_be_stable": true, "transition_levels": [{"charges": "+2/+1", "above_valence_band_eV": 1.86, "below_conduction_band_eV": 2.99}, {"charges": "+1/0", "above_valence_band_eV": 2.7, "below_conduction_band_eV": 2.15}]}, "ground_state": {"method": "r²SCAN", "program": "our DFT code", "energy_above_hull_meV_per_atom": 0, "magnetic_order": "none"}, "notes_on_the_results": {"notes": ["Charges from +2 to 0 were calculated, in a supercell of 56 atoms whose images lie 10.0 Å apart. There, at one mean-value k-point, away from Γ, VASP relaxed six defect structures with PBEsol, and then, with r²SCAN, the best at each charge that the defect held. A relaxation stops, often at its first step in the second functional, once it is predicted to gain under 4 meV more in the first or 8 meV in the second, and that gain is counted. One that runs out of steps may have up to 50 meV left. The size correction (after Kumagai and Oba) uses a static permittivity of 6.0 to 7.1 by axis. Of two sites it is on the one that is lowest at a charge of +2, by 0.31 eV in PBEsol. Its other charges were started only there, and on another site its levels may differ.", "VASP then ran HSE06 on three of the defect's structures and on the perfect cell, with the atoms held. Those are the states that were stable in r²SCAN or might become so, and the hybrid hasn't tested any other charge. The valence-band top is the perfect cell's highest level, moved by r²SCAN's step from its k-point to the true top, and the gap of 4.9 eV is HSE06's by our DFT code.", "As the Fermi level rises through the gap, the defect's charge goes from +2 to +1, then 0. (+2/+1) lies 1.86 eV above the valence-band top and 2.99 eV below the conduction-band bottom. (+1/0) lies 2.70 eV above the valence-band top and 2.15 eV below the conduction-band bottom. No negative state was found to be stable in the gap.", "Counting from the valence-band top, the study from r²SCAN's energies, in the same gap, has (+2/+1) at 1.74 eV; (+1/0) at 2.73 eV.", "At a charge of +2, its nearest B (at first 1.40 Å away) moves about 0.5 Å outwards. At a charge of +1, with one unpaired electron and 73% of the atoms' spin on one B and two O, its nearest B (at first 1.40 Å away) moves about 0.15 Å outwards. At a charge of 0, its nearest B (at first 1.40 Å away) moves about 0.05 Å inwards.", "No run was made at a negative charge, since the search stops where PBEsol shows no level of the defect's own for more electrons, so such a state isn't ruled out.", "HSE06 often makes so wide a gap too narrow, by a few tenths of an eV or, in the widest, by over 2 eV, so levels may lie further from one edge or both than is given, and one just inside the true gap may be missed."]}, "run_times": {"this_property": ["Our DFT code, r²SCAN single point (14 atoms, 54 k-points): 8 s on 4 vCPUs (AMD EPYC).", "Our DFT code, HSE06 single point (14 atoms, 36 k-points): 22 s on 16 vCPUs (AMD EPYC).", "Our DFT code, r²SCAN single point with band energies (14 atoms, 108 k-points, bands at 4 k-points): 9 s on 4 vCPUs (AMD EPYC).", "Our DFT code, r²SCAN DFPT Γ-point phonons, permittivity and Born charges with their ground state (14 atoms, 54 k-points, further k-points of its own for the field's response): 25 s on 16 vCPUs (AMD EPYC).", "pydefect, finite-size charge corrections, 9 runs: 2 to 4 s each on 4 vCPUs, summing to 22 s.", "Its runs, timed or not, include those on the perfect crystal, and the semilocal search for the defect's structures."]}}